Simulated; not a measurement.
{"formula": "Pb2MnO4", "space_group": "P-42_1c", "property": "relaxed structure and ground state", "method": {"name": "vdW-DF-cx", "program": "VASP 6.6.1", "in_general": "The crystal is relaxed with density functional theory in VASP, a plane-wave PAW code, using vdW-DF-cx, a nonlocal van der Waals functional, with spin. DFT starts from a learned potential's guess (PET-MAD or PET-OMat) where that lies near the starting structure, and from the starting structure too where the guess goes far. A few collinear magnetic orders are tried wherever a moment survives, and the relaxation keeps the starting symmetry unless such an order lowers it. All this is at 0 K, for perfectly ordered crystals, without zero-point energy, spin–orbit coupling or a Hubbard U. VASP gives the energies, forces and stresses, and our own optimiser moves the atoms and the cell, with the stress corrected for the finite cutoff.", "caveats": ["Spin–orbit coupling, which is left out, may narrow or close this gap. In our tests on 186 insulators with lead, pooled over methods from PBE and r²SCAN to hybrids and G₀W₀, it took 0.3 eV off the gap in the median, and up to 1.4.", "This functional's exchange is a GGA's, which makes a magnetic insulator's gap far too narrow, or closes it. In our test rev-vdW-DF2 gave NiCl₂ 1.0 eV, where HSE06 gave 4.2."]}, "notes": ["This functional's exchange is a GGA's, which makes a magnetic insulator's gap far too narrow, or closes it. In our test rev-vdW-DF2 gave NiCl₂ 1.0 eV, where HSE06 gave 4.2."], "values": {"volume_Å3_per_atom": 14.88, "density_g_per_cm3": 8.5, "formation_energy_eV_per_atom": -1.473, "band_gap_eV": 1.37, "least_direct_gap_eV": 1.39, "magnetic_order": "antiferromagnetic", "net_spin_moment_μB_per_formula_unit": 0.0, "largest_atomic_spin_moment_μB": 2.32}, "structure": {"cell": {"a": 12.746, "c": 5.13}, "sites": [["Pb", "8e", 0.0084, 0.3319, 0.2073], ["Pb", "8e", 0.0804, 0.1207, 0.7596], ["Mn", "8e", 0.1939, 0.7714, 0.7591], ["O", "8e", 0.0587, 0.7709, 0.8974], ["O", "8e", 0.0861, 0.1829, 0.3399], ["O", "8e", 0.1418, 0.7225, 0.4319], ["O", "8e", 0.1753, 0.2593, 0.9295]], "relaxed_in": "vdW-DF-cx", "starting_structure": "a measured one from the Crystallography Open Database", "before_relaxation": {"space_group": "P-42_1c", "cell": {"a": 12.773, "c": 5.142}, "sites": [["Pb", "8e", 0.007, 0.3308, 0.2039], ["Pb", "8e", 0.0776, 0.1221, 0.7563], ["Mn", "8e", 0.1959, 0.7719, 0.7633], ["O", "8e", 0.055, 0.772, 0.928], ["O", "8e", 0.082, 0.186, 0.38], ["O", "8e", 0.138, 0.713, 0.445], ["O", "8e", 0.165, 0.251, 0.945]]}}, "measured": ["Measured at an unlisted temperature: a = 12.773 Å and c = 5.142 Å (Teichert and Müller-Buschbaum, Zeitschrift für anorganische und allgemeine Chemie, 1991; COD 2002499). The relaxed volume is 0.7% smaller. In the measured cell, the relaxed fractional coordinates put every atom within 0.22 Å of its measured place. One Pb atom's 3 nearest O in the measured crystal lie at a mean of 2.22 Å, and in the relaxed one the same atoms lie at a mean of 2.32 Å. One Mn atom's 6 nearest O in the measured crystal lie at a mean of 1.97 Å, and in the relaxed one the same atoms lie at a mean of 1.91 Å. Either the calculation or the measurement may be at fault, since published coordinates are often much less sure than the cell."], "notes_on_the_results": {"notes": ["Relaxed Pb₂MnO₄: space group P-42_1c, 56 atoms in the primitive cell, 14.88 Å³ per atom, 8.50 g/cm³", "Neighbours: Pb1 has 4 O (3 at 2.23 to 2.34 and 1 at 2.72 Å) [PbO₄, all to one side, with angles of 62 to 143°; 1 more O at 3.17 Å]. Pb2 has 6 O (3 at 2.30 to 2.36 and 3 at 2.71 to 2.99 Å) [1 more O at 3.08 Å]. Mn has 6 O at 1.86 to 1.93 Å [MnO₆ octahedron, angles 80 to 101°]. O1 and O2 have 1 Mn at 1.86 to 1.89 Å and 3 Pb (2 at 2.23 to 2.36 and 1 at 2.71 to 2.99 Å). O3 and O4 have 2 Mn at 1.91 to 1.93 Å (98 to 100° apart) and 2 Pb (1 at 2.31 to 2.34 and 1 at 2.71 to 2.72 Å). The shortest Mn–Mn distance is 2.92 Å, Pb–Mn 3.25 Å and Pb–Pb 3.59 Å.", "DFT ends in this structure both from the starting structure and from a learned potential's guess.", "Formation energy: −1.473 eV per atom, from fcc Pb (space group Fm-3m), antiferromagnetic fcc Mn (space group Fm-3m, not its usual form) and O₂ molecules.", "Magnetism: antiferromagnetic, with no net moment. Spins are opposed in all of the Mn–Mn pairs at 2.92 Å. The spins form alternating (001) layers, 2.6 Å apart. The moments within atomic spheres, whose radii are about 0.4 of each atom's shortest bond and so grow with it, are Mn ±2.32, O1 ±0.03 μB. A doubled cell would be over our limit of 80 atoms, so spins that are one cell apart were parallel in every start.", "This is the lowest state found from five collinear starts. On the structure relaxed from parallel spins, rougher runs with fewer k-points give the states these energies in meV per Mn, by the share of Mn–Mn pairs that are opposed: this order (all at 2.92 Å and all at 5.94 Å), −12.7; all at 2.92 Å and none at 5.94 Å, −8.6; none at 2.92 Å and all at 5.94 Å, −6.2; parallel, 0. With each relaxed and with the full k-points, this state lies 13.8 meV per Mn below parallel spins. The list leaves out the state without moments, which lies at +1320.", "Band gap (vdW-DF-cx): 1.37 eV, indirect, from a point near k = (0.22, 0.11, 0) to a point near k = (0.01, 0.01, 0.39). The least direct gap is 1.39 eV, at a point near k = (0, 0, 0.37). Spin–orbit coupling, which is left out, may narrow or close this gap. In our tests on 186 insulators with lead, pooled over methods from PBE and r²SCAN to hybrids and G₀W₀, it took 0.3 eV off the gap in the median, and up to 1.4. Here k is in the reciprocal axes of the conventional cell."]}, "run_times": {"this_calculation": ["The learned potential PET-OMat, first guess at the structure, which DFT may not use (56 atoms): 12 s on 4 vCPUs (AMD EPYC).", "VASP, vdW-DF-cx single point, 9 runs (56 atoms): from 4.0 min (6 k-points, light settings) to 33 min (24 k-points, spin-polarised) on 32 vCPUs, summing to 1.9 h.", "The learned potential PET-OMat, finite-difference Hessian to precondition DFT's relaxation, 3 runs (56 atoms): 14 to 23 s each on 4 vCPUs (AMD EPYC), summing to 56 s.", "VASP, vdW-DF-cx relaxation, 3 runs (56 atoms, spin-polarised): from 60 min (6 k-points, 4 steps) to 98 min (12 k-points, 5 steps) on 32 vCPUs (AMD EPYC), summing to 4.2 h.", "VASP, vdW-DF-cx single point with band energies (56 atoms, 24 k-points, bands at 132 k-points, spin-polarised): 8.5 h on 32 vCPUs (AMD EPYC).", "Together these used 467 vCPU-hours."]}}